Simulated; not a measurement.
{"formula": "AmCdBi2", "space_group": "I4/mmm", "property": "magnetic ground state among collinear orders", "method": {"name": "r²SCAN+rVV10", "program": "dft", "known_error": "On compounds of Ce, Yb and the actinides in our tests, it told rightly whether a magnet has a net moment or is an antiferromagnet in 29 of 41, and gave moments to 30 of 43 that have no magnetic order."}, "notes": ["The moments are spins alone, and a site's is that within a sphere whose radius is about 0.4 of its atom's shortest bond.", "A label such as Bi2 counts that element's sites, in the structure's order.", "The values with spin–orbit coupling rest on a further run, with no atom moved and the spins started along c. All the others leave it out.", "One compound that might be among its lowest competing phases, Am₂₁Cd₄Bi₁₈ (structure by analogy, space group C2/m, with 86 atoms in its primitive cell), went uncalculated, so the energy above the hull may be too low.", "Rough estimates, from structures that learned potentials relaxed, put some other structures of this formula higher, and DFT didn't calculate them.", "Nearly all the compounds of Am from which the hull is built are copies of like elements' compounds, so a missing competing phase is likelier than usual.", "A partly filled 5f shell has several states in r²SCAN, and a calculation can end in one that is up to 0.1 eV per atom above the lowest, with another gap and another ranking of the magnetic orders. In our tests, r²SCAN's volumes for metals with moments on americium ran from 4 to 15% too large. In our tests against measurement, r²SCAN bound trivalent americium too weakly, by about 0.8 eV for each Am atom, and tetravalent by 0.4. So it can make americium divalent where it really isn't.", "The moments on americium are the spins alone, without the orbital moment. In trivalent americium, the usual kind, the orbital moment cancels the spin, so americium may really have no moment.", "DFT can miss strong correlation in the 5f bands of americium, so the real states at the Fermi level may be quite different.", "r²SCAN+rVV10 can give a metal moments that are too large, or that the real one lacks, and can choose the wrong order."], "caution": "Some of these results are doubtful; see the notes after them.", "values": {"magnetic_order": "antiferromagnetic", "kind_of_order_is_decided_in_this_method": true, "net_moment_μB_per_formula_unit": 0.0, "site_moments_μB": {"Am": [6.66, -6.66], "Bi2": [0.06, -0.06]}, "with_spin_orbit": {"sizes_of_spin_moments_μB": {"Am": 6.46}}, "without_it_on_the_same_k_points": {"sizes_of_spin_moments_μB": {"Am": 6.66}}, "list_of_orders": [{"order": "the ground state's order (spins opposed in none of the Am–Am pairs at 4.62 Å, all at 4.98 Å and none at 6.55 Å)", "energy_meV_per_magnetic_atom": -32}, {"order": "spins opposed in none of the Am–Am pairs at 4.62 Å, all at 4.98 Å and all at 6.55 Å", "energy_meV_per_magnetic_atom": -8.3}, {"order": "parallel spins", "energy_meV_per_magnetic_atom": 0}, {"order": "spins opposed in half of the Am–Am pairs at 4.62 Å, none at 4.98 Å and half at 6.55 Å", "energy_meV_per_magnetic_atom": 6.4}, {"order": "spins opposed in all of the Am–Am pairs at 4.62 Å, none at 4.98 Å and half at 6.55 Å", "energy_meV_per_magnetic_atom": 7.3}]}, "structure": {"cell": {"a": 4.615, "c": 21.306}, "sites": [["Am", "4e", 0, 0, 0.1168], ["Cd", "4d", 0, 0.5, 0.25], ["Bi", "4c", 0, 0.5, 0], ["Bi", "4e", 0, 0, 0.3457]], "relaxed_in": "r²SCAN+rVV10", "starting_structure": "a calculated one, made by putting other elements into a structure from the Materials Project or the Crystallography Open Database, with its cell estimated from like compounds, by learned potentials and a fit to DFT's volumes"}, "ground_state": {"method": "r²SCAN+rVV10", "program": "dft", "energy_above_hull_meV_per_atom": 0}, "notes_on_the_results": {"notes": ["By their coarse meshes of k-points, the list's energies can be several meV off.", "Spins are parallel out to 4.62 Å, and opposed in all of the Am–Am pairs at 4.98 Å and in none at 6.53 Å. The spins form (001) layers 5.0 to 5.7 Å apart, two up and two down.", "This is the lowest state found from eight collinear starts. The list's distances and energies, per Am, are from rougher runs with fewer k-points, on the structure relaxed from parallel spins. With the full k-points, and relaxed only where that promised a gain, this state lies 33 meV per Am below parallel spins. Relaxing this order promised next to no gain, so its structure is the one to which the parallel start relaxed. The list leaves out further states, from +14.3 up."]}}